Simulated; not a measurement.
{"formula": "CaMgSi2O6", "space_group": "C2/c", "property": "point defect", "of": {"defect": "F on O's site", "site": ["O", "8f", 0.1272, 0.096, 0.6861]}, "method": {"name": "r²SCAN supercell at one k-point, searched from several starting structures in PBEsol, corrected for its size, and set against HSE06's band edges", "program": "VASP 6.6.1, with our DFT code for the band edges and the permittivity, and pydefect 0.10.1 for the correction"}, "notes": ["Charges from +1 to −1 were calculated, in a supercell of 60 atoms whose images lie 9.6 Å apart. There, at one mean-value k-point, away from Γ, VASP relaxed twelve defect structures with PBEsol, and then, with r²SCAN, the best at each charge that the defect held. A relaxation stops, often at its first step in the second functional, once it is predicted to gain under 4 meV more in the first or 8 meV in the second, and that gain is counted. One that runs out of steps may have up to 50 meV left. The size correction (after Kumagai and Oba) uses a static permittivity of 6.0 to 7.0 by axis. Of three sites it is on the one that is lowest at a charge of +1, by 0.08 and 0.88 eV in PBEsol. Its other charges were started only there, and on another site its levels may differ.", "The remaining notes are on the crystal's structure and ground state.", "The gap in r²SCAN is typically 20 to 30% too narrow, by our tests."], "caution": "Some of these results are doubtful; see the notes after them.", "values": {"host_band_gap_eV": 6.5, "stable_charges": [1, -1], "transition_levels": [{"charges": "+1/-1", "above_valence_band_eV": 5.05, "below_conduction_band_eV": 1.45}], "formation_energy_with_fermi_level_at_valence_band_top_eV": {"+1": -2.97, "0": 2.64, "-1": 7.13}, "formation_energy_with_fermi_level_in_mid_gap_eV": 0.28, "growth_for_these_energies": {"favours_the_defect": "most", "chemical_potentials_from_elements_at_0_K_eV": {"F": -5.16, "O": -4.62}, "in_equilibrium_with": ["the phases into which the crystal would decompose, in its place", "elemental Si", "solid CaSiO₃ from the Materials Project", "solid Ca₃Mg₅Si₈O₂₄ from the Materials Project", "solid Mg₂SiO₄ from the Materials Project", "solid Ca₂Mg₅Si₈O₂₂F₂ from the Materials Project"]}}, "structure": {"cell": {"a": 10.012, "b": 9.699, "c": 5.505, "beta": 110.84}, "sites": [["Ca", "4e", 0, 0.107, 0.25], ["Mg", "4e", 0, 0.7601, 0.25], ["Si", "8f", 0.1996, 0.417, 0.1987], ["O", "8f", 0.1143, 0.2751, 0.1114], ["O", "8f", 0.1272, 0.096, 0.6861], ["O", "8f", 0.1547, 0.4882, 0.4315]], "relaxed_in": "r²SCAN", "starting_structure": "a calculated one from the Materials Project"}, "ground_state": {"method": "r²SCAN", "program": "our DFT code", "energy_above_hull_meV_per_atom": 80, "magnetic_order": "none"}, "notes_on_the_results": {"notes": ["Aligned by the mean electrostatic potential, HSE06's valence-band top lies 0.84 eV below r²SCAN's, and its conduction-band bottom 0.30 eV above r²SCAN's, whose gap is 5.36 eV with the supercell's settings. Unless it is said below, a deep level stays put while those edges move, so its depth changes by that edge's shift.", "The level (+1/−1) takes more than one electron at once (negative U), and there the charge 0 lies 0.56 eV higher.", "At a charge of +1, it has 1 Si at 1.68 Å and 2 Ca at 2.36 to 2.55 Å, where O had 1 Si at 1.63 Å, 1 Mg at 2.00 Å and 2 Ca at 2.29 to 2.44 Å (of which 1 Mg is now 3.04 Å away), and one Mg atom has moved 0.9 Å away from the defect's site. At a charge of −1, it has 1 Si at 1.84 Å and 2 Ca at 2.29 to 2.47 Å, where O had 1 Si at 1.63 Å, 1 Mg at 2.00 Å and 2 Ca at 2.29 to 2.44 Å (of which 1 Mg is now 3.32 Å away), and lies 0.5 Å off the site, and one O atom has moved 1.3 Å off its site.", "These energies put the crystal 65 meV per atom above its competing phases of other formulas, so it is taken as level with them, which narrows the chemical potentials' range or fixes them.", "F₂ and O₂ are taken as no richer than at 1000 K and 1 bar, and all else is at 0 K. With the Fermi level less than 2.97 eV above the valence-band top its energy is below zero, so it would form until it had pushed the Fermi level back. No growth is in equilibrium with so unstable a crystal. Its own atoms' chemical potentials are on average 0.06 eV higher than those that are used, and one element's may be many times that, which would shift the formation energies, but not the levels.", "Only the nearest neighbours are listed, so longer bonds may be left out. HSE06 often makes so wide a gap too narrow, by a few tenths of an eV or, in the widest, by over 2 eV, so levels may lie further from one edge or both than is given, and one just inside the true gap may be missed. The edges' error also passes into the formation energies of charged states, and of those with a shallow or localised carrier.", "The remaining notes are on the crystal's structure and ground state.", "The crystal lies 80 meV per atom above another structure of this formula, a measured one (COD 1000007) in space group C2/c too but with its atoms arranged differently."], "on_the_method": {"known_error": "Twenty donors' levels were 0.15 eV from measured ones on average, but the seven deeper than 0.1 eV were 0.4 off and the worst 1.4; formation energies were 0.5 eV off for Schottky and Frenkel pairs, nearly all in halides, and a like calculation of neutral oxygen vacancies was 0.8 eV off."}}, "run_times": {"this_property": ["Our DFT code, r²SCAN single point (20 atoms, 36 k-points): 12 s on 4 vCPUs (AMD EPYC).", "Our DFT code, HSE06 single point with band energies (20 atoms, 24 k-points, bands at 1 k-point): 49 s on 16 vCPUs (AMD EPYC).", "Our DFT code, r²SCAN single point with band energies (20 atoms, 75 k-points, bands at 4 k-points): 17 s on 4 vCPUs (AMD EPYC).", "Our DFT code, r²SCAN DFPT Γ-point phonons, permittivity and Born charges with their ground state (20 atoms, 36 k-points, further k-points of its own for the field's response): 26 s on 16 vCPUs (AMD EPYC).", "pydefect, finite-size charge corrections, 11 runs: 2 to 3 s each on 4 vCPUs (AMD EPYC), summing to 26 s.", "Its runs, timed or not, include those on the perfect crystal, and any on an element, but not those behind its hull of competing phases."]}}